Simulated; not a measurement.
{"formula": "La3CuGeSe7", "space_group": "P6_3", "property": "relaxed structure and ground state", "method": {"name": "rVV10", "program": "VASP 6.6.1", "in_general": "The crystal is relaxed with density functional theory in VASP, a plane-wave PAW code, using rVV10, a nonlocal van der Waals functional, with spin. DFT starts from a learned potential's guess (PET-MAD or PET-OMat) where that lies near the starting structure, and from the starting structure too where the guess goes far. A few collinear magnetic orders are tried wherever a moment survives, and the relaxation keeps the starting symmetry unless such an order lowers it. All this is at 0 K, for perfectly ordered crystals, without zero-point energy, spin–orbit coupling or a Hubbard U. VASP gives the energies, forces and stresses, and our own optimiser moves the atoms and the cell, with the stress corrected for the finite cutoff."}, "values": {"volume_Å3_per_atom": 26.62, "density_g_per_cm3": 5.75, "formation_energy_eV_per_atom": -1.403, "band_gap_eV": 1.0, "least_direct_gap_eV": 1.03, "magnetic_order": "none"}, "structure": {"cell": {"a": 10.853, "c": 6.263}, "sites": [["La", "6c", 0.1315, 0.356, 0], ["Cu", "2a", 0, 0, 0.0297], ["Ge", "2b", "1/3", "2/3", 0.4171], ["Se", "2b", "1/3", "2/3", 0.7975], ["Se", "6c", 0.0944, 0.2548, 0.518], ["Se", "6c", 0.098, 0.5778, 0.2623]], "relaxed_in": "rVV10", "starting_structure": "a measured one from the Crystallography Open Database", "before_relaxation": {"space_group": "P6_3", "cell": {"a": 10.725, "c": 6.133}, "sites": [["La", "6c", 0.1296, 0.3563, 0], ["Cu", "2a", 0, 0, 0.0308], ["Ge", "2b", "1/3", "2/3", 0.4151], ["Se", "2b", "1/3", "2/3", 0.794], ["Se", "6c", 0.0925, 0.2543, 0.5158], ["Se", "6c", 0.1014, 0.5807, 0.2646]]}}, "measured": ["Measured at an unlisted temperature: a = 10.725 Å and c = 6.133 Å (Journal of Alloys and Compounds 335, 5, 2002; COD 1531982). The relaxed volume is 4.6% larger. In the measured cell, the relaxed fractional coordinates put every atom within 0.04 Å of its measured place."], "notes_on_the_results": {"notes": ["Relaxed La₃CuGeSe₇: space group P6_3, 24 atoms in the primitive cell, 26.62 Å³ per atom, 5.75 g/cm³", "Neighbours: La has 8 Se at 3.02 to 3.38 Å and 1 Cu at 3.39 Å. Cu has 3 Se at 2.42 Å, 2 Cu at 3.13 Å and 3 La at 3.39 Å [CuSe₃ trigonal plane]. Ge has 4 Se (1 at 2.38 and 3 at 2.44 Å) [GeSe₄ tetrahedron, angles 105 to 113°]. Se1 has 1 Ge at 2.38 Å and 3 La at 3.22 Å. Se2 has 1 Cu at 2.42 Å and 4 La at 3.02 to 3.38 Å. Se3 has 1 Ge at 2.44 Å and 3 La (1 at 3.08, 1 at 3.19 and 1 at 3.27 Å). The shortest La–Ge distance is 3.95 Å.", "Formation energy: −1.403 eV per atom, from double hcp La (space group P6_3/mmc), fcc Cu (space group Fm-3m), Ge (space group Fd-3m) and trigonal Se (space group P3_121).", "Magnetism: no moments survive from a start with parallel spins.", "Band gap (rVV10): 1.00 eV, indirect, from a point near k = (0, 0, 0.14) to a point near k = (0, 0, 0.34). At their nearest, the two edges' k-points lie 0.20 Å⁻¹ apart. The least direct gap is 1.03 eV, at a point near k = (0, 0, 0.33). Here k is in the reciprocal axes of the conventional cell."]}, "run_times": {"this_calculation": ["The learned potential PET-MAD, first guess at the structure, which DFT may not use (24 atoms): 16 s on 4 vCPUs (Intel Xeon).", "VASP, rVV10 single point, 2 runs (24 atoms): 1.8 min (12 k-points, spin-polarised, light settings) and 3.0 min (45 k-points) on 32 vCPUs (Intel Xeon).", "The learned potential PET-OMat, finite-difference Hessian to precondition DFT's relaxation (24 atoms): 13 s on 4 vCPUs (AMD EPYC).", "VASP, rVV10 relaxation (24 atoms, 12 k-points, 5 steps): 11 min on 32 vCPUs (Intel Xeon).", "VASP, rVV10 single point with band energies (24 atoms, 36 k-points, bands at 56 k-points): 2.1 h on 32 vCPUs (AMD EPYC).", "Together these used 77 vCPU-hours."]}}